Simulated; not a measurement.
{"fragment": "RhO", "formula": "RhO", "face": "Rh(211)", "about": "Part of a network of reactions for the thermal atomic layer deposition of Rh on itself. The slab was cut from the crystal at rev-vdW-DF2's lattice (a = 3.811 Å), and is 8.4 Å thick, with its lowest 50% of atoms held. It has (111) terraces three atoms wide, between (100) steps. In rev-vdW-DF2's tests of this slab with Cl, CO and an adatom, a finer k-mesh than the energies' moved an energy of adsorption by up to 0.02 eV (1.3%), a wider cell (where the site was the same) by 0.006 eV (0.4%), and more held layers by 0.03 eV (1.7%), where the percentages are of those energies' mean size. The clean slab has no moment in rev-vdW-DF2, but r²SCAN+rVV10 has a magnetic state that is 2 meV an atom lower, which isn't used.", "method": "Plane-wave PAW DFT. rev-vdW-DF2 made the structures and vibrations, from starts that learned potentials proposed, and r²SCAN+rVV10, optB88-vdW and RPBE are single points on those structures. optB88-vdW is close kin to rev-vdW-DF2, so their agreement shows little, and RPBE has no dispersion, so it binds large fragments too weakly. A star marks what is adsorbed. Each fragment is alone in its cell on a clean face, where a film that grows is crowded and rough. Energies are electronic, with no zero-point energy unless they say so. The slab is Rh72, with its lowest 36 atoms held, in a cell of 1.07 nm² by 22.5 Å, with a dipole correction. Its k-mesh is 2×2 shifted for structures and 3×3 for energies, which are extrapolated from a Gaussian smearing of 0.2 eV. Each energy had a search for lower electronic states. rev-vdW-DF2's also tested for a magnet, and the other methods have spin only where it found one. Free molecules and solids were relaxed in rev-vdW-DF2 too, in cells and meshes of their own, and each method has one cutoff for them and the slab. Atoms count as bonded within 1.22 times the sum of their covalent radii plus 0.1 Å, and hollows of different stacking aren't told apart. Wavenumbers are with the slab held still, so by the reduced mass the stretch of a bond to one of its atoms is too low, by up to about half where that atom is much the lighter.", "search": "The learned potential PET-MAD relaxed 40 starts, which were made by docking it at random sites. It then tried 16 changes to the lowest. Another learned potential relaxed 48 more starts. DFT relaxed 3 of the proposed structures.", "known_errors": ["Against 9 binding energies of H, O and small molecules on Ru, Rh and Ir, derived from measurements, the mean absolute error was 0.33 eV (29% of the mean size) in rev-vdW-DF2, 0.49 (43%) in r²SCAN+rVV10, 0.33 (29%) in optB88-vdW and 0.29 (25%) in RPBE. In rev-vdW-DF2, all of them were too strong. RPBE's error is mostly that of NH₃ and two alkanes, which it binds too weakly or not at all. In rev-vdW-DF2, 7 differences between them of over 0.2 eV (0.61 on average) were 25% off, and 100% had the right sign. So rev-vdW-DF2 missed our pass mark (0.2 eV and 25%, with differences under 50% off and 85% right in sign). Trends between faces are barely tested. No measured case had a halogen, a precursor or a large ligand, or was on Mo or a compound.", "In all 26 whole reactions that were checked against tabulated enthalpies (of metal halides, carbonyls and RuO₄), all four methods put the way from the gaseous precursor to the film too far uphill, by a mean 1.6 to 1.9 eV a molecule (47% to 57% of the mean size). Their spread doesn't show this error, and how it's shared among the steps is unknown.", "A random 75 early fragments were searched again, about three times as hard and from another seed. In rev-vdW-DF2 that found a state over 0.1 eV lower (3% of a mean formation energy) in 6 of them, by at most 0.8 eV. The larger ones among them had had about 50 to 65 starts on PET-MAD, where later ones have 112."], "formation_energy_eV": {"reaction": "Rh(solid) + H2O(g) → RhO* + H2(g)", "rev-vdW-DF2": 0.33, "r²SCAN+rVV10": 0.29, "optB88-vdW": 0.27, "RPBE": 0.63, "range": "0.36 eV, 95% of their mean size (0.06 eV without RPBE)", "signs": "agree"}, "in_rev-vdW-DF2": {"bonded": "Rh to 5 Rh; O to 2 Rh", "bonds_to_the_slab_Å": {"Rh1–Rh(s)": [2.55, 2.55, 2.63, 2.63, 2.63], "O2–Rh(s)": [2.0, 2.0]}, "own_bonds_Å": {"Rh1–O2": 2.0}, "bader_charge_e": -0.51, "bader_charges_e": {"Rh1": 0.25, "O2": -0.76}, "work_function_eV": {"clean": 5.15, "with_it": 5.3}, "d_band_centre_of_the_bonded_atoms_when_clean_eV": -1.76, "largest_move_of_a_slab_atom_Å": 0.11, "wavenumbers_cm-1": "116 145 170 321 337 515", "poses_and_their_eV_above_it_on_the_structures_mesh": [["Rh to 5 Rh; O to 2 Rh", 0.0], ["Rh to 5 Rh; O to 1 Rh", 0.34], ["Rh to 5 Rh; O to 2 Rh", 0.56]], "structure_Å": "Rh1 0.00 0.00 0.72; O2 -1.16 -1.42 1.53; Rh(s) 1.13 -0.80 -1.43; Rh(s) -1.01 0.95 -1.43; Rh(s) 1.42 1.74 -0.64; Rh(s) -2.42 -0.81 0.10; Rh(s) -0.31 -2.54 0.10"}, "run_times": ["a search for a fragment's poses with the learned potential PET-MAD (74 atoms): 106 s on 16 vCPUs (AMD EPYC).", "relaxations with a learned potential, and not DFT (74 atoms): 6 s on one shared H100.", "rev-vdW-DF2 relaxation of a slab, 4 runs (72 to 74 atoms): 34 to 186 s each on 16 vCPUs (AMD EPYC).", "rev-vdW-DF2 single point on a slab, with a search for lower electronic states, 3 runs (72 to 74 atoms): 15 to 884 s each on 16 vCPUs (AMD EPYC, Intel Xeon).", "r²SCAN+rVV10 single point on a slab, with a search for lower electronic states, 2 runs (72 to 74 atoms): 139 to 142 s each on 16 vCPUs (AMD EPYC).", "optB88-vdW single point on a slab, with a search for lower electronic states, 2 runs (72 to 74 atoms): 33 to 101 s each on 16 vCPUs (AMD EPYC, Intel Xeon).", "RPBE single point on a slab, with a search for lower electronic states, 2 runs (72 to 74 atoms): 35 to 38 s each on 16 vCPUs (AMD EPYC).", "rev-vdW-DF2 force constants of an adsorbate by finite differences in the DFT code (74 atoms): 227 s on 16 vCPUs (Intel Xeon)."]}